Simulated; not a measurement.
{"formula": "Co2NiSi2", "space_group": "Pmma", "property": "optical response and colour of a metal", "method": {"name": "r²SCAN", "program": "dft", "known_error": "In our tests on 21 metals, its reflectance near 633 nm missed the measured one by 4 percentage points in the median, but by 19 to 28 in copper, TiN and AuAl₂, and in an earlier test by 38 in VN."}, "notes": ["The spectrum is that of independent particles, without local fields or spin–orbit coupling. The free electrons' damping isn't calculated, but taken as 0.1 eV. The transitions between bands are smeared by 0.1 eV, and their lifetimes, which would smooth peaks and dips, are left out.", "A reflectance is a flat surface's at normal incidence, and the colour is that of its mirror reflection in daylight. They and ε are means over polarisations. The film is free-standing and has that mean ε, and the sunlight is AM1.5G. The sphere is far smaller than the wavelength, and a value for a range is a mean over photon energy.", "These are the figures of the magnetic order that is given, and can change much with that order. The plasma energy and colour can be far off if the moments are false.", "The lowest plasmon is taken as the first energy at which ε₁ rises through zero with an ε₂ under 2, or under 5 if that zero is sharp. The strongest peak of energy loss can lie far higher. Over 8 eV ε₁ often grazes zero, so the plasmon can be many eV wide, and another zero could have counted. Its energy hasn't been tested against measurement.", "The remaining notes are on the crystal's structure and ground state.", "r²SCAN puts the magnetic metals Cr, Fe and Co too low in energy beside many of their compounds, so one that has been made can seem unstable, most of all where that element is among its competing phases."], "caution": "The crystal's structure or ground state is in some doubt; see the notes after the results.", "structure": {"cell": {"a": 4.808, "b": 3.676, "c": 6.396}, "sites": [["Co", "2a", 0, 0, 0], ["Co", "2e", 0.25, 0, 0.3353], ["Ni", "2d", 0, 0.5, 0.5], ["Si", "2e", 0.25, 0, 0.6899], ["Si", "2f", 0.25, 0.5, 0.1282]], "relaxed_in": "r²SCAN", "starting_structure": "a calculated one from the Open Quantum Materials Database"}, "values": {"unscreened_plasma_energy_of_free_electrons_eV": 4.31, "least_unscreened_plasma_energy_over_polarisations_eV": 2.39, "polarisation_of_plasmon_and_onset": "along b", "lowest_plasmon_eV": 20.47, "interband_onset_eV": null, "reflectance_percent": {"450 nm": 42, "550 nm": 52, "633 nm": 58, "650 nm": 59}, "permittivity_at_633_nm": {"ε1": -3.2, "ε2": 17}, "interband_ε2": {"0.5 eV": 35, "0.75 eV": 33, "1 eV": 30, "1.25 eV": 27, "1.5 eV": 26, "2 eV": 16, "3 eV": 9.9, "5 eV": 9.3}, "plasmonic_quality_−ε1/ε2_at_633_nm": 0.19, "colour_CIELAB": {"L*": 78, "a*": 1, "b*": 11, "C*": 11}, "sunlight_absorbed_by_an_opaque_piece_percent": 43, "daylight_through_a_10_nm_film_percent": 32, "width_of_hyperbolic_range_eV": 0.0, "absorption_of_a_small_sphere_in_water_um2_per_um3": {"400 to 700 nm": 20, "700 to 1350 nm": 4.4}, "mean_interband_ε2_from_800_to_2500_nm": 30}, "ground_state": {"method": "r²SCAN", "program": "dft", "energy_above_hull_meV_per_atom": 89, "magnetic_order": "ferromagnetic"}, "notes_on_the_results": {"notes": ["The free electrons' plasma energy is 4.31 eV (2.4 along a, 6.6 along b and 2.6 along c). The plasmon is given for light polarised along b, where the crystal conducts best. That polarisation's ε₁ first rises through zero at 2.98 eV, but with an ε₂ of 6.3 that is too damped to count as a plasmon. The lowest zero that is sharp, or has little loss, is the plasmon at 20.47 eV.", "Up to 8 eV, the mean ε₂ of the transitions between bands has a local peak of 11 at 6.1 eV. For light polarised along b, the ε₂ of the transitions between bands is already over 1 at 0.3 eV, the lowest energy that is looked at, so no onset is given. A clear window, in which it stays under 1 just above the plasmon, is looked for only where the plasmon lies under 5 eV.", "At 633 nm, by axis, ε is 1.9 + 18i along a, −11 + 11i along b and −0.89 + 22i along c. Depending on the polarisation, it reflects 51% along a, 68% along b and 56% along c, a contrast of 17 points.", "The absorption of a small sphere of it in water has no strong, clear peak between 0.5 and 5 eV. The sphere's plasmon needs ε₁ near −3.5 and a small ε₂.", "From 0.32 eV to 2.97 eV, ε₁ is negative for one polarisation and positive for another, and that is the widest of several such stretches. But to count as hyperbolic it has to be larger in size than ε₂ in both, and no such range is 0.05 eV wide. Within that stretch it comes nearest at 0.88 eV, where ε is 10 + 39i along a, −45 + 35i along b and 20 + 25i along c.", "The remaining notes are on the crystal's structure and ground state.", "DFT often gives a metal weak moments that the real one lacks, so this one's may not be real."]}, "run_times": {"this_property": ["r²SCAN single point with independent-particle optics (10 atoms, 768 k-points, 384-point k-mesh for the optics, 131 bands, k·p interpolation between the k-points, spin-polarised): 65 s on 16 vCPUs (AMD EPYC)."]}}